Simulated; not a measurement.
{"formula": "Ca6Ge2O", "space_group": "Fm-3m", "property": "lattice thermal conductivity", "of": {"temperature_K": 300}, "method": {"name": "harmonic phonons by finite displacements in r²SCAN", "program": "Our DFT code for the forces and phonopy 4.13 for the interpolation, with our own scripts for the force constants and sums", "known_error": "In our tests of r²SCAN, 11 of 136 crystals with a measured structure had an imaginary mode, and in 7 crystals whose lowest mode was at 20i to 73i cm⁻¹, VASP's lay within 9 cm⁻¹ of it."}, "caution": "Some of these results are doubtful; see the notes after them.", "values": {"conductivity_W_per_m_K": null}, "structure": {"cell": {"a": 9.562}, "sites": [["Ca", "24e", 0.2461, 0, 0], ["Ge", "8c", 0.25, 0.25, 0.25], ["O", "4a", 0, 0, 0]], "relaxed_in": "r²SCAN", "starting_structure": "a calculated one from the Materials Project"}, "ground_state": {"method": "r²SCAN", "program": "our DFT code", "energy_above_hull_meV_per_atom": 90, "magnetic_order": "none"}, "notes_on_the_results": {"notes": ["No conductivity was calculated, since the Boltzmann equation needs every phonon to be real.", "There are imaginary modes at 2 of the 3 wavevectors that were calculated. The lowest calculated mode is 71i cm⁻¹ at Γ. It has 100% of its kinetic energy on Ca. Ca moves furthest. So the crystal would distort at 0 K, unless zero-point motion prevents it. Heat can make such a structure stable, which harmonic phonons can't show.", "The remaining notes are on the crystal's structure and ground state.", "Another structure of this formula, one from Alexandria in space group P2_1/c, lies 25 meV per atom below the crystal.", "At its size, the gap in r²SCAN is typically 20 to 40% too narrow, by our tests, and can be under half the real one."]}, "run_times": {"this_property": ["Our DFT code, r²SCAN single point (9 atoms, 6×6×6 k-mesh): 9 s on 4 vCPUs (AMD EPYC).", "Our DFT code, r²SCAN single point, 11 runs: from 10 s (9 atoms, 6×6×6 k-mesh) to 27 s (18 atoms, 108 k-points) on 16 vCPUs (AMD EPYC), summing to 3.5 min.", "Our DFT code, r²SCAN DFPT permittivity and Born charges with their ground state (9 atoms, 6×6×6 k-mesh, 10×10×10 k-mesh for the density and further k-points of its own for the field's response): 64 s on 16 vCPUs (AMD EPYC).", "phonopy, phonon spectrum and thermal properties from given force constants (9 atoms): 2 s on 4 vCPUs (Intel Xeon).", "phonopy, phonon density of states from given force constants (9 atoms): 2 s on 4 vCPUs (Intel Xeon).", "Together these used 74 vCPU-minutes."]}}